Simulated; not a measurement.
{"formula": "LiPdCd", "space_group": "P3m1", "property": "Bader charges", "method": {"name": "r²SCAN, with Bader's analysis of the density", "program": "our DFT code", "known_error": "In our tests on over 100 crystals, our DFT code's and VASP's mean charges of an element differed by 0.01 e in the median, and by about 0.3 e at most, in perchlorates, where our DFT code's match a calculation with all the electrons."}, "notes": ["A Bader charge is not an oxidation state: in a salt it's usually smaller, and in an alloy it also counts how the atoms share the space.", "Our own script averages the atoms' charges, and gives any maximum of the density on a bond between two like atoms of a non-metal or metalloid to those atoms.", "Electrons between the atoms, as in an electride, count as an atom's unless the density has a maximum there."], "structure": {"cell": {"a": 4.371, "c": 2.87}, "sites": [["Li", "1a", 0, 0, 0], ["Pd", "1b", "1/3", "2/3", 0.146], ["Cd", "1c", "2/3", "1/3", 0.5988]], "relaxed_in": "r²SCAN", "starting_structure": "a calculated one from the Alexandria database"}, "values": {"mean_charges_e": {"Li": 0.85, "Pd": -0.84, "Cd": -0.01}, "mean_basin_volumes_Å3": {"Li": 3.4, "Pd": 23.1, "Cd": 21.0}}, "ground_state": {"method": "r²SCAN", "program": "our DFT code", "energy_above_hull_meV_per_atom": 6, "magnetic_order": "none"}, "run_times": {"this_property": ["Our DFT code, r²SCAN single point with Bader charges (3 atoms, 4,500 k-points): 36 s on 4 vCPUs (Intel Xeon)."]}}